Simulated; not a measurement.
{"formula": "PbZrO3", "space_group": "Cm", "property": "Seebeck coefficient against doping and temperature", "of": {"carriers": "electrons"}, "method": {"name": "Boltzmann equation at a constant relaxation time, on r²SCAN's bands with spin–orbit coupling", "program": "The DFT code and BoltzTraP2 26.3.1", "known_error": "In our only tests with gaps over 1 eV in r²SCAN, on three oxides and TiCoSb, whose gaps reach 2.2 eV, it fell short of all 14 measured coefficients, typically by a third."}, "notes": ["BoltzTraP2 interpolated the bands from 295 k-points that symmetry leaves distinct, and misses further points near the edges by about 1 meV.", "Each mass is that of one parabolic band with as many electrons and the same conductivity or Seebeck coefficient.", "The values without an axis are for grains of all orientations side by side. In so low a symmetry the axes are the conductivity's principal ones, which are found anew at each doping and temperature.", "While one sign of carrier conducts, the coefficient depends on how the relaxation time changes with energy, and not on its length. The second set of values has scattering in proportion to the density of states, which in doped crystals missed measurements by more, nearly always falling short, and sometimes had the wrong sign.", "Doping only moves the Fermi level in the static crystal's bands, which is crude at 10²¹ per cm³. Phonon drag and polarons are left out, and whether the crystal can be so doped or so heated isn't calculated.", "The remaining notes are on the crystal's structure and ground state.", "The gap in r²SCAN is typically 20 to 30% too narrow, by our tests.", "With spin–orbit coupling a gap in r²SCAN is usually too narrow, so it needn't be nearer the real one than the gap without."], "caution": "Some of these results are doubtful; see the notes after them.", "structure": {"cell": {"a": 8.392, "b": 8.266, "c": 4.203, "beta": 90.61}, "sites": [["Pb", "2a", 0, 0, 0], ["Pb", "2a", 0.4842, 0, 0.9489], ["Zr", "4b", 0.2134, 0.2504, 0.521], ["O", "2a", 0.1611, 0, 0.5524], ["O", "2a", 0.713, 0, 0.5792], ["O", "4b", 0.1873, 0.233, 0.0392], ["O", "4b", 0.4516, 0.2192, 0.5635]], "relaxed_in": "r²SCAN", "starting_structure": "a calculated one from the Alexandria database"}, "values": {"net_doping_per_cm3": [1e+18, 1e+19, 1e+20, 1e+21], "seebeck_coefficient_microvolt_per_K": {"300 K": [-389, -198, -60, null], "600 K": [-477, -282, -113, null], "900 K": [-534, -337, -159, null]}, "seebeck_coefficient_with_scattering_by_density_of_states_microvolt_per_K": {"300 K": [-347, -158, -34, null], "600 K": [-427, -233, -69, null], "900 K": [-475, -279, -100, null]}, "seebeck_coefficient_by_axis_microvolt_per_K": {"best conducting": {"300 K": [-385, -195, -60, null], "600 K": [-475, -280, -112, null], "900 K": [-531, -335, -156, null]}, "second": {"300 K": [-393, -201, -61, null], "600 K": [-480, -285, -115, null], "900 K": [-538, -342, -164, null]}, "third": {"300 K": [-392, -199, -60, null], "600 K": [-477, -282, -112, null], "900 K": [-533, -337, -158, null]}}, "conductivity_over_relaxation_time_1e18_per_ohm_m_s": {"300 K": [0.063, 0.63, 6.0, null], "600 K": [0.061, 0.61, 5.7, null], "900 K": [0.058, 0.58, 5.4, null]}, "conductivity_over_relaxation_time_by_axis_1e18_per_ohm_m_s": {"best conducting": {"300 K": [0.096, 0.95, 8.7, null], "600 K": [0.091, 0.91, 8.4, null], "900 K": [0.086, 0.85, 8.0, null]}, "second": {"300 K": [0.047, 0.48, 4.7, null], "600 K": [0.047, 0.47, 4.5, null], "900 K": [0.045, 0.45, 4.3, null]}, "third": {"300 K": [0.047, 0.47, 4.5, null], "600 K": [0.046, 0.46, 4.3, null], "900 K": [0.043, 0.43, 4.1, null]}}, "fermi_level_above_the_conduction_band_bottom_eV": {"300 K": [-0.05, 0.02, 0.17, null], "600 K": [-0.16, -0.03, 0.15, null], "900 K": [-0.29, -0.11, 0.12, null]}, "conductivity_mass_in_electron_masses": {"300 K": [0.45, 0.44, 0.47, null], "600 K": [0.46, 0.46, 0.49, null], "900 K": [0.48, 0.49, 0.52, null]}, "seebeck_mass_in_electron_masses": {"300 K": [0.44, 0.44, 0.44, null], "600 K": [0.44, 0.44, 0.45, null], "900 K": [0.46, 0.46, 0.48, null]}, "highest_power_factor_over_relaxation_time_1e10_W_per_m_K2_s": {"300 K": 2.7, "600 K": 9.1, "900 K": 20}, "doping_at_that_power_factor_per_cm3": {"300 K": 3e+19, "600 K": 7e+20, "900 K": 8e+20}, "seebeck_coefficient_at_that_power_factor_microvolt_per_K": {"300 K": -131, "600 K": -54, "900 K": -79}, "with_a_coefficient_of_at_least_100_microvolt_per_K": {"highest_power_factor_over_relaxation_time_1e10_W_per_m_K2_s": {"600 K": 7.5, "900 K": 15}, "doping_at_that_power_factor_per_cm3": {"600 K": 7e+19, "900 K": 3e+20}, "seebeck_coefficient_at_that_power_factor_microvolt_per_K": {"600 K": -136, "900 K": -100}}, "gap_of_these_bands_eV": 2.83}, "ground_state": {"method": "r²SCAN", "program": "dft", "energy_above_hull_meV_per_atom": 38, "magnetic_order": "none"}, "notes_on_the_results": {"notes": ["The bands have a gap of 2.83 eV, against a gap of 3.08 eV without spin–orbit coupling.", "Within 0.3 eV of their bottom, the conduction bands have minima at the zone-boundary point k = (1, 0, 0) (one valley). Here k is in the reciprocal axes of the conventional cell. Valleys with a barrier of under 15 meV between them count as one.", "A null Seebeck coefficient at one doping is where the Fermi level would lie over 0.5 eV beyond the gap, which wasn't calculated.", "The highest power factor is sought among the dopings of 10¹⁷ to 10²¹ per cm³ that give the coefficient the carriers' own sign, and leave the Fermi level within 0.5 eV of the gap. At 600 and 900 K it is still rising at one of those limits. At 600 and 900 K its coefficient is under 100 μV/K in size, so the carriers' own conduction of heat would leave a poor thermoelectric."]}, "run_times": {"this_property": ["r²SCAN+SOC single point with band energies, 3 runs (10 atoms, 64 k-points): from 16 s (bands at 88 k-points) to 32 s (bands at 157 k-points) on 16 vCPUs (AMD EPYC), summing to 71 s.", "BoltzTraP2, band interpolation and Boltzmann transport (10 atoms, 16 bands, 295 irreducible k-points): 9 s on 4 vCPUs (AMD EPYC).", "BoltzTraP2, band interpolation and search for valleys (10 atoms, 16 bands, 295 irreducible k-points): 3 s on 4 vCPUs (AMD EPYC).", "Together these used 20 vCPU-minutes."]}}